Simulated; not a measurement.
{"material": "amorphous SiO₂/largely crystalline HfO₂ with an oxide layer of 75% Gd and 25% Sr", "family": "dipole layers between amorphous silica and largely crystalline hafnia", "design": {"dopant": "Sr", "codopant": "Gd", "share": 75}, "added_cations_1e14_per_cm2": {"Gd": 5.44, "Sr": 1.81}, "method": "Learned potentials made this structure. NEP89 quenched the two films, and PET-MAD relaxed them, and then, with every mass set to 25 u, melted the middle of the stack at 5000 K, held it at 3200 K for 4.5 ps, cooled it to 1400 K in 9 ps and then to 100 K, and relaxed it. r²SCAN in VASP at 420 eV (PAW, Γ point, dipole correction) then relaxed it for up to 12 steps, towards 0.12 eV/Å. Atoms tagged 0 stayed where the potentials put them, and those tagged 2 moved as one body. A threshold shift is the vacuum step of a blank, which is the same stack with a layer of HfO₂, less this stack's. The learned potential is poor for open 4f shells, so it melted Y in place of Gd, and only the DFT relaxation tells the two apart. There Gd is trivalent, with its 4f electrons held in the core, so their levels are left out of the gap. Our DFT code has no PAW file of Eu, Gd or Yb with 4f in the core, so VASP calculated these cells. The undoped ones are our DFT code's.", "check_against_measurements": "This method missed its check: for six elements, differences between mean shifts were 0.32 V off, where 0.25 was allowed and predicting no change gives 0.44. That supports a large change's direction, and not its size. The other quantities are unchecked. Measured with Gd alone, in other stacks: about −0.35 V from a cap of unknown dose, though +0.11 V without the gate's silicon overlayer (Caraveo-Frescas et al., Applied Physics Letters, 2012). Measured with Sr alone, in other stacks: the most negative of five caps of unknown dose (Kirsch et al., Applied Physics Letters, 2008), whose shifts were 0.25 to 0.6 V in size (Sivasubramani et al., VLSI Symposium 2007).", "limits": "There is no silicon channel, gate metal or fixed charge, and the layer was put at the interface by hand. The potentials have no explicit long-range electrostatics. PET-MAD's energies favour large dipoles more than r²SCAN's do, so it probably exaggerates differences between layers. The slab's free faces can set its gap. The melt's height is fixed by an assumed volume for each oxide, which the added thickness mostly repeats.", "note": "This is one small glass. Its step scatters from glass to glass by 0.6 to 1.2 V, depending on the layer, so only the mean of many is a prediction. A state's shares are of its weight inside VASP's PAW spheres, and another division would give other shares.", "zero_of_the_shifts": "The blank only adds HfO₂ to HfO₂, which should shift nothing, yet its vacuum step lies 0.26 ± 0.05 V from that of the stack with no layer, for an unknown cause. So the zero of these shifts is unsure by about that much, and those from the blank were mostly more negative than the measured ones.", "threshold_shift_of_all_cells_V": {"mean": -0.618, "standard_error": 0.074, "cells": 128, "mean_from_the_stack_with_no_layer": -0.353}, "r2SCAN": {"vacuum_step_hafnia_less_silica_eV": -1.416, "slab_gap_eV": 4.148, "highest_filled_state_shares": {"Si": 0.0, "O": 0.88, "Hf": 0.09, "Gd": 0.04, "Sr": 0.0}, "lowest_empty_state_shares": {"Si": 0.0, "O": 0.14, "Hf": 0.85, "Gd": 0.01, "Sr": 0.0}, "threshold_shift_V": -0.189, "largest_force_left_eV_per_angstrom": 0.204, "dopants": {"Gd": {"effective_coordination_number": 5.38, "oxygen_bond_angstrom": 2.299, "share_of_its_oxygens_on_Si": 0.32, "share_of_its_oxygens_on_Hf": 0.64}, "Sr": {"effective_coordination_number": 5.33, "oxygen_bond_angstrom": 2.546, "share_of_its_oxygens_on_Si": 0.69, "share_of_its_oxygens_on_Hf": 0.31}}, "Si_O_Si_bridges": 43, "oxygens_on_one_Si": 10, "O_O_bonds": 0}, "structure_from_the_learned_potentials": {"cell_angstrom": [10.5, 10.5, 29.0], "elements": "Si Si O O Si O O Si O Si Si Si O O O O Si Si O O O O Si O O O O O Si O Si O O O O O Si O Si O Si O O O O O O O O O Si O Si Si Si Si O Si O O O O O Si Si O O O O O O Si O Hf O Hf O O O O O O O O O Hf O Hf Hf O O O O O O Hf Hf O Hf Hf O O O O O O Hf Hf O Hf Hf Hf O O Hf O Hf O O Hf O Hf O O Hf Hf O Hf O O O O O O Hf O O O O Hf O Hf O O O Gd Gd Sr O O O Gd Gd O O O O O Sr O O Gd Gd", "tags": "0110000100011010001011010101101001010110101110000001011100011110110101012221211111212112122112121111211222211121222122222222121122211122112211111111111111111111111", "positions_angstrom": [[4.136, 7.156, 6.214], [7.594, 9.165, 12.113], [7.634, 2.877, 11.09], [8.192, 3.64, 8.532], [0.783, 10.255, 5.866], [3.46, 0.611, 8.898], [5.888, 6.121, 8.433], [2.758, 6.705, 10.644], [10.328, 5.417, 7.811], [1.398, 2.364, 6.36], [1.23, 7.497, 5.785], [6.308, 3.391, 11.892], [9.256, 9.215, 11.725], [1.045, 3.868, 5.936], [3.185, 2.554, 10.473], [9.166, 0.664, 8.731], [3.33, 0.616, 7.291], [4.938, 7.411, 8.83], [6.819, 4.581, 12.941], [4.761, 0.127, 6.752], [7.011, 7.028, 16.619], [8.017, 5.177, 15.299], [5.347, 4.935, 7.411], [2.049, 9.493, 13.697], [4.253, 4.158, 8.32], [5.42, 3.986, 10.674], [7.31, 9.97, 6.967], [1.461, 6.657, 9.683], [9.12, 7.706, 11.003], [4.71, 5.647, 6.095], [8.718, 3.534, 10.073], [0.608, 2.029, 7.741], [0.932, 1.259, 5.231], [1.168, 0.721, 10.019], [3.703, 7.352, 7.773], [3.206, 5.122, 10.683], [5.804, 9.42, 7.036], [2.488, 7.707, 11.902], [8.46, 6.309, 16.44], [8.168, 1.87, 6.586], [0.02, 1.462, 9.151], [9.794, 10.191, 6.462], [7.4, 8.88, 13.726], [4.557, 8.92, 13.308], [1.176, 4.87, 12.201], [0.265, 6.257, 5.342], [1.03, 7.616, 7.415], [5.348, 8.243, 5.967], [2.071, 10.156, 6.884], [5.714, 8.797, 8.539], [7.937, 3.423, 6.959], [10.057, 2.641, 10.117], [8.584, 0.428, 7.209], [2.761, 0.94, 10.292], [3.997, 3.912, 9.931], [10.155, 5.174, 12.07], [6.418, 3.913, 6.782], [10.377, 4.962, 6.249], [2.784, 7.264, 5.357], [4.208, 7.378, 10.237], [9.888, 6.819, 12.144], [9.263, 4.936, 10.68], [7.724, 2.638, 14.518], [0.256, 6.779, 8.58], [3.106, 9.118, 12.556], [7.478, 7.738, 11.22], [2.973, 2.084, 6.661], [9.574, 7.51, 9.446], [0.846, 8.879, 5.015], [9.403, 4.37, 13.256], [8.918, 4.305, 6.004], [8.009, 4.141, 14.004], [3.425, 0.318, 23.921], [10.044, 7.316, 22.458], [5.911, 2.066, 22.157], [8.631, 5.483, 19.784], [5.908, 5.565, 22.165], [2.089, 8.966, 17.956], [9.44, 7.267, 20.27], [9.976, 0.273, 20.367], [4.311, 5.64, 18.179], [4.589, 9.259, 18.271], [0.659, 9.064, 22.165], [5.936, 3.745, 16.804], [0.657, 5.567, 22.171], [0.699, 7.437, 17.558], [6.767, 0.95, 17.026], [2.132, 2.067, 23.549], [5.997, 0.213, 18.686], [8.673, 3.815, 23.926], [8.634, 2.071, 21.962], [7.017, 8.769, 18.866], [1.738, 7.473, 15.861], [3.387, 2.073, 21.965], [9.798, 3.889, 20.349], [10.044, 3.816, 22.454], [3.211, 1.982, 19.806], [0.908, 10.361, 16.134], [1.195, 3.54, 17.399], [8.973, 2.037, 19.888], [5.909, 9.065, 22.162], [9.098, 5.733, 17.846], [2.106, 3.714, 19.504], [3.385, 9.064, 21.969], [3.422, 3.815, 23.924], [8.631, 5.565, 21.969], [2.13, 5.565, 23.554], [3.165, 8.995, 19.788], [2.341, 1.76, 17.748], [8.731, 9.179, 19.833], [2.13, 9.064, 23.553], [0.822, 0.198, 18.044], [8.673, 0.318, 23.916], [8.672, 7.316, 23.927], [7.379, 9.064, 23.55], [1.907, 7.28, 19.793], [10.047, 0.316, 22.449], [6.232, 3.814, 23.975], [3.382, 5.565, 21.968], [7.381, 2.067, 23.546], [3.422, 7.315, 23.922], [4.797, 0.316, 22.451], [6.234, 0.318, 23.975], [0.982, 3.814, 23.981], [2.967, 5.596, 19.783], [7.379, 5.564, 23.552], [4.508, 7.35, 20.174], [5.781, 4.115, 18.735], [0.984, 0.317, 23.976], [0.982, 7.318, 23.985], [6.231, 7.316, 23.978], [1.559, 5.574, 17.815], [2.08, 0.285, 19.818], [4.599, 0.278, 20.36], [4.794, 3.815, 22.45], [8.633, 9.062, 21.967], [7.65, 3.362, 18.992], [4.539, 3.92, 20.346], [0.659, 2.068, 22.162], [4.794, 7.314, 22.451], [10.133, 3.575, 16.334], [5.616, 7.44, 18.141], [6.734, 5.875, 19.252], [9.993, 9.071, 18.285], [3.207, 10.42, 11.477], [4.285, 2.289, 16.456], [5.754, 7.256, 14.42], [3.101, 3.983, 13.083], [6.75, 10.445, 11.774], [9.658, 7.304, 16.034], [10.037, 1.838, 18.2], [8.109, 2.731, 16.672], [5.939, 0.498, 13.693], [4.859, 2.082, 18.59], [2.662, 3.745, 15.956], [4.272, 5.755, 14.23], [7.558, 0.556, 19.856], [5.376, 2.391, 12.745], [10.344, 8.72, 14.17], [4.6, 7.694, 16.246], [4.316, 0.617, 15.187], [2.929, 9.438, 15.758], [3.244, 5.904, 16.105]]}, "structure_after_r2SCAN": {"cell_angstrom": [10.5, 10.5, 29.0], "elements": "Si Si O O Si O O Si O Si Si Si O O O O Si Si O O O O Si O O O O O Si O Si O O O O O Si O Si O Si O O O O O O O O O Si O Si Si Si Si O Si O O O O O Si Si O O O O O O Si O Hf O Hf O O O O O O O O O Hf O Hf Hf O O O O O O Hf Hf O Hf Hf O O O O O O Hf Hf O Hf Hf Hf O O Hf O Hf O O Hf O Hf O O Hf Hf O Hf O O O O O O Hf O O O O Hf O Hf O O O Gd Gd Sr O O O Gd Gd O O O O O Sr O O Gd Gd", "tags": "0110000100011010001011010101101001010110101110000001011100011110110101012221211111212112122112121111211222211121222122222222121122211122112211111111111111111111111", "positions_angstrom": [[4.136, 7.156, 6.214], [7.198, 9.29, 11.76], [7.68, 2.977, 11.146], [8.192, 3.64, 8.532], [0.783, 10.255, 5.866], [3.46, 0.611, 8.898], [5.888, 6.121, 8.433], [2.702, 6.657, 10.643], [10.328, 5.417, 7.811], [1.398, 2.364, 6.36], [1.23, 7.497, 5.785], [6.271, 3.484, 11.826], [8.867, 9.491, 11.415], [1.045, 3.868, 5.936], [3.107, 2.585, 10.438], [9.166, 0.664, 8.731], [3.33, 0.616, 7.291], [4.938, 7.411, 8.83], [6.677, 4.854, 12.671], [4.761, 0.127, 6.752], [6.434, 7.374, 16.388], [7.448, 5.682, 14.968], [5.347, 4.935, 7.411], [1.601, 9.596, 13.412], [4.253, 4.158, 8.32], [5.458, 3.899, 10.496], [7.31, 9.97, 6.967], [1.436, 6.561, 9.651], [8.917, 7.952, 10.757], [4.71, 5.647, 6.095], [8.727, 3.613, 10.074], [0.608, 2.029, 7.741], [0.932, 1.259, 5.231], [1.13, 0.733, 10.007], [3.703, 7.352, 7.773], [3.205, 5.084, 10.709], [5.804, 9.42, 7.036], [2.33, 7.789, 11.742], [7.903, 6.731, 16.165], [8.168, 1.87, 6.586], [-0.008, 1.497, 9.148], [9.794, 10.191, 6.462], [7.016, 9.0, 13.376], [4.16, 8.956, 13.313], [1.098, 5.277, 12.144], [0.265, 6.257, 5.342], [1.03, 7.616, 7.415], [5.348, 8.243, 5.967], [2.071, 10.156, 6.884], [5.714, 8.797, 8.539], [7.937, 3.423, 6.959], [10.062, 2.701, 10.11], [8.584, 0.428, 7.209], [2.719, 0.978, 10.252], [3.983, 3.906, 9.902], [10.061, 5.538, 11.983], [6.418, 3.913, 6.782], [10.377, 4.962, 6.249], [2.784, 7.264, 5.357], [4.17, 7.322, 10.226], [9.711, 7.154, 11.937], [9.259, 5.053, 10.612], [7.609, 3.034, 14.248], [0.256, 6.779, 8.58], [2.794, 9.188, 12.439], [7.268, 7.844, 10.877], [2.973, 2.084, 6.661], [9.556, 7.631, 9.298], [0.846, 8.879, 5.015], [9.296, 4.899, 13.256], [8.918, 4.305, 6.004], [7.838, 4.556, 13.812], [2.634, 0.591, 23.498], [9.254, 7.588, 22.034], [5.12, 2.339, 21.734], [7.926, 5.763, 19.412], [5.118, 5.838, 21.741], [1.366, 9.251, 17.615], [8.701, 7.566, 19.916], [9.222, 0.546, 19.98], [3.639, 5.834, 17.788], [3.836, 9.52, 17.812], [-0.131, 9.337, 21.742], [5.379, 3.992, 16.447], [-0.134, 5.839, 21.748], [0.045, 7.673, 17.251], [5.856, 1.109, 16.468], [1.341, 2.339, 23.126], [5.253, 0.452, 18.25], [7.882, 4.087, 23.503], [7.843, 2.344, 21.539], [6.242, 9.061, 18.551], [1.103, 7.731, 15.57], [2.596, 2.346, 21.542], [9.108, 4.177, 19.951], [9.254, 4.088, 22.031], [2.514, 2.226, 19.389], [0.284, 10.665, 15.755], [0.543, 3.792, 17.045], [8.311, 2.328, 19.497], [5.119, 9.338, 21.739], [8.587, 6.233, 17.574], [1.388, 3.928, 19.11], [2.594, 9.336, 21.546], [2.632, 4.088, 23.501], [7.84, 5.838, 21.546], [1.34, 5.837, 23.131], [2.439, 9.261, 19.39], [1.698, 1.979, 17.391], [8.006, 9.456, 19.416], [1.34, 9.337, 23.129], [0.139, 0.449, 17.656], [7.882, 0.591, 23.493], [7.881, 7.588, 23.504], [6.589, 9.337, 23.127], [1.195, 7.526, 19.363], [9.257, 0.589, 22.026], [5.441, 4.087, 23.552], [2.591, 5.838, 21.544], [6.591, 2.339, 23.123], [2.631, 7.588, 23.499], [4.007, 0.589, 22.028], [5.444, 0.59, 23.552], [0.191, 4.087, 23.558], [2.246, 5.821, 19.339], [6.589, 5.837, 23.129], [3.776, 7.621, 19.75], [5.105, 4.371, 18.359], [0.194, 0.589, 23.552], [0.191, 7.59, 23.562], [5.441, 7.589, 23.555], [0.941, 5.796, 17.466], [1.362, 0.546, 19.457], [3.882, 0.515, 19.927], [4.003, 4.088, 22.027], [7.843, 9.334, 21.544], [6.99, 3.698, 18.658], [3.803, 4.192, 19.935], [-0.131, 2.34, 21.739], [4.004, 7.586, 22.028], [9.397, 4.035, 16.157], [4.914, 7.677, 17.799], [6.05, 6.142, 18.851], [9.3, 9.346, 17.92], [3.159, 10.519, 11.478], [3.685, 2.521, 16.054], [5.398, 7.192, 14.194], [2.756, 3.825, 12.911], [6.211, 10.47, 11.423], [9.06, 7.728, 15.71], [9.361, 2.083, 17.801], [7.456, 2.886, 16.365], [5.39, 0.447, 13.442], [4.218, 2.356, 18.231], [1.962, 3.926, 15.576], [3.874, 5.721, 13.955], [6.899, 0.901, 19.235], [5.291, 2.543, 12.691], [9.812, 9.136, 13.902], [4.012, 7.808, 15.92], [3.55, 0.939, 14.653], [2.4, 9.647, 15.516], [2.568, 6.106, 15.652]]}, "run_times": ["melt and quench of 2 cells with the learned potential PET-MAD, 64 runs (163 atoms): 2,127 to 6,183 s each on 4 vCPUs (AMD EPYC, Intel Xeon).", "r²SCAN relaxation in VASP, 128 runs (163 atoms): 764 to 6,133 s each on 16 vCPUs (AMD EPYC, Intel Xeon).", "HSE06 single point in VASP, 4 runs (163 atoms): 1,410 to 1,821 s each on 16 vCPUs (AMD EPYC, Intel Xeon)."]}